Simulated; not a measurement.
{"formula": "Mg3ZnO4", "space_group": "P4/mmm", "property": "electric field gradients and quadrupole couplings", "method": {"name": "r²SCAN", "program": "dft", "known_error": "In our tests on 74 crystals, 83 quadrupole couplings of various elements lay typically 10% from the measured ones, and within 25% four times in five, though small ones can be far off."}, "notes": ["The gradients are for atoms at rest. Vzz is the tensor's principal value of largest size. A coupling is the size of eQVzz/h, for the isotope's tabulated quadrupole moment Q (Stone, IAEA, INDC(NDS)-0833, 2021). A site's number counts its element's sites in the structure's order.", "The remaining notes are on the crystal's structure and ground state.", "The gap in r²SCAN is typically 20 to 30% too narrow, by our tests."], "structure": {"cell": {"a": 2.987, "c": 8.439}, "sites": [["Mg", "1a", 0, 0, 0], ["Mg", "2h", 0.5, 0.5, 0.2505], ["Zn", "1b", 0, 0, 0.5], ["O", "1c", 0.5, 0.5, 0], ["O", "1d", 0.5, 0.5, 0.5], ["O", "2g", 0, 0, 0.2476]], "relaxed_in": "r²SCAN", "starting_structure": "a calculated one from the Alexandria database"}, "values": {"sites": {"Mg1": {"Vzz_1e21_V_per_m2": -0.088, "asymmetry": 0.0, "isotope": "25Mg", "quadrupole_coupling_size_MHz": 0.422, "highest_NQR_line_MHz": 0.127}, "Mg2": {"Vzz_1e21_V_per_m2": 0.011, "asymmetry": 0.0, "isotope": "25Mg", "quadrupole_coupling_size_MHz": 0.052, "highest_NQR_line_MHz": 0.016}, "Zn": {"Vzz_1e21_V_per_m2": -0.101, "asymmetry": 0.0, "Vzz_axis": "along c (towards a neighbouring O)", "isotope": "67Zn", "quadrupole_coupling_size_MHz": 0.298, "highest_NQR_line_MHz": 0.089}, "O1": {"Vzz_1e21_V_per_m2": 0.028, "asymmetry": 0.0, "isotope": "17O", "quadrupole_coupling_size_MHz": 0.017, "highest_NQR_line_MHz": 0.005}, "O2": {"Vzz_1e21_V_per_m2": -3.6, "asymmetry": 0.0, "isotope": "17O", "quadrupole_coupling_size_MHz": 2.23, "highest_NQR_line_MHz": 0.668}, "O3": {"Vzz_1e21_V_per_m2": 1.72, "asymmetry": 0.0, "isotope": "17O", "quadrupole_coupling_size_MHz": 1.06, "highest_NQR_line_MHz": 0.319}}}, "ground_state": {"method": "r²SCAN", "program": "dft", "energy_above_hull_meV_per_atom": 24, "magnetic_order": "none"}, "run_times": {"this_property": ["r²SCAN single point with electric field gradients (8 atoms, 486 k-points): 5 s on 4 vCPUs (AMD EPYC)."]}}